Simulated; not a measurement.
{"series": "H at one Si vacancy (at Si97, a vacancy of Si) in a stack of Si₀.₇₅Ge₀.₂₅ on Si(001), by the number of passivating atoms", "what_changes": "the number of passivating atoms", "about": "These values are gathered from the members' own records, and the series may have further members that aren't given here. A pair of members is compared in the methods that have both. The methods disagree on it if two put it in opposite orders, each by more than any stated margin, and it's otherwise too close to tell if one is within that margin. Signs are counted likewise. A percentage is null where the mean size is within the margin. Agreement between methods doesn't show that they're right.", "quantities": [{"quantity": "the binding energy against the free atoms or radicals, in eV, with the Fermi level at mid-gap in Si₀.₇₅Ge₀.₂₅", "methods_and_checks": ["Plane-wave PAW DFT, with waves that fade out about a cutoff of 510 eV and end at 561, the one k-point (¼, ¼, ¼) and 0.01 eV of Gaussian smearing. The meta-GGA r²SCAN and the screened hybrid HSE06 each relaxed all the atoms, at a fixed lattice. The learned potential PET-MAD proposed the forms. Each defect is in its lowest held charge, and a group such as OH is whole unless a note says otherwise. A layer's band edges are calculated apart, in the same functional on a k-mesh, and lined up by the potential at its inner atoms. They are the bulk material's, and lack a thin layer's confinement, though a monolayer's are those of the lone sheet. A crystal's have r²SCAN's shift from spin–orbit coupling, which nothing else has, and a glass's lie in the tails of its bands. Against 10 measured activation energies of H₂'s reaction with dangling bonds and of the H's loss, with zero-point terms, HSE06 was 0.35 eV off on average (16% of their size). That missed our marks, but beat predicting no change between like cases. The others' mean misses were: HISS 0.36 eV (17%), r²SCAN 0.39 eV (18%). At the Si and Ge of a channel, its barriers counted from H₂ in the gas were on average 0.33 eV too low (21%), and its energies to free an H atom 0.48 eV too high (18%). Some of the measured barriers count from H₂ dissolved in the oxide, which could move that first error by 0.1 eV (6%) either way. Those are all in Si, SiGe, SiC or SiO₂, and no other material's, passivant's or step's energy was checked. r²SCAN's anharmonic X–H stretches were on average 2.6% from 12 measured ones, some of them on free surfaces. That failed our check, as it did no better between like cases than predicting no change. Against 10 measured levels of dangling bonds at Si and SiC under SiO₂, HSE06 was 0.58 eV off on average (28% of the gap). That failed our check, as it did no better between like cases than predicting no change. On Si its +1/0 levels were on average 0.31 eV too low (28%), and its 0/−1 levels 0.13 eV too high (12%). On SiC those of a C adatom over a second-layer C, which may not be the measured centre, were 2.01 eV too high (62%). Against 46 measured levels of main-group defects in bulk crystals, placed in the middle of such stacks' channels, HSE06 gave a value for 43, and was 0.13 eV off on average (7% of the gap). That missed our marks, but beat predicting no change between like cases. Against 24 measured levels of transition metals placed likewise, HSE06 was 0.18 eV off on average (13% of the gap). That passed our check. Against 7 measured valence offsets of heterojunctions, HSE06 was 0.12 eV off on average (23% of their size). That missed our marks, but beat predicting no change between like cases. HSE06's isotropic hyperfine couplings were a median of 22% from 9 measured ones. That missed our marks, but beat predicting no change between like cases. For Si₀.₇₅Ge₀.₂₅ on Si(001), the HSE06 barrier for holes from Si₀.₇₅Ge₀.₂₅ into Si, as a mean over its interfaces, is 0.04 eV (21%) over the median of 4 laboratories' measurements."], "members": [{"member": "H", "note": "At mid-gap HSE06 has the charge −2 when bare, and −1 with the passivant. Bare: In r²SCAN charge 0 lies 0.53 eV lower, by its relaxation alone, once the defect has moved to a site nearby, which isn't counted here. Bare: In r²SCAN charge −1 lies 0.64 eV lower, by its relaxation alone, once the defect has moved to a site nearby, which isn't counted here.", "HSE06": 2.87, "HISS": 3.25, "r²SCAN": 2.81}, {"member": "2 H", "note": "At mid-gap HSE06 has the charge −2 when bare, and 0 with the passivant. Bare: In r²SCAN charge 0 lies 0.53 eV lower, by its relaxation alone, once the defect has moved to a site nearby, which isn't counted here. Bare: In r²SCAN charge −1 lies 0.64 eV lower, by its relaxation alone, once the defect has moved to a site nearby, which isn't counted here. With the passivant: In charge −2 the atoms ended in different forms in HSE06 and r²SCAN, so part of their difference is one of structure.", "HSE06": 5.87, "HISS": 6.41, "r²SCAN": 5.8}, {"member": "3 H", "note": "At mid-gap HSE06 has the charge −2 when bare, and 0 with the passivant. Bare: In r²SCAN charge 0 lies 0.53 eV lower, by its relaxation alone, once the defect has moved to a site nearby, which isn't counted here. Bare: In r²SCAN charge −1 lies 0.64 eV lower, by its relaxation alone, once the defect has moved to a site nearby, which isn't counted here.", "HSE06": 8.64, "HISS": 9.48, "r²SCAN": 8.65}, {"member": "4 H", "note": "At mid-gap HSE06 has the charge −2 when bare, and 0 with the passivant. Bare: In r²SCAN charge 0 lies 0.53 eV lower, by its relaxation alone, once the defect has moved to a site nearby, which isn't counted here. Bare: In r²SCAN charge −1 lies 0.64 eV lower, by its relaxation alone, once the defect has moved to a site nearby, which isn't counted here.", "HSE06": 11.71, "HISS": 12.65, "r²SCAN": 11.72}], "agreement": {"margin": 0.05, "all methods": {"on_each_member's_sign": {"agree": 4, "disagree": 0}, "on_each_pair's_order": {"agree": 6, "disagree": 0}}, "HISS against HSE06": {"on_each_member's_sign": {"agree": 4, "disagree": 0}, "on_each_pair's_order": {"agree": 6, "disagree": 0}, "mean_difference": 0.675, "mean_absolute_difference_as_percent_of_the_mean_size": 9.3, "mean_absolute_difference_in_changes_between_members_as_percent_of_their_mean_size": 6.8}, "r²SCAN against HSE06": {"on_each_member's_sign": {"agree": 4, "disagree": 0}, "on_each_pair's_order": {"agree": 6, "disagree": 0}, "mean_difference": -0.0275, "mean_absolute_difference_as_percent_of_the_mean_size": 0.5, "mean_absolute_difference_in_changes_between_members_as_percent_of_their_mean_size": 1.1}}}, {"quantity": "the energy that passivation takes up, in eV, with atoms exchanged with their elements and the Fermi level at mid-gap in Si₀.₇₅Ge₀.₂₅", "methods_and_checks": ["Plane-wave PAW DFT, with waves that fade out about a cutoff of 510 eV and end at 561, the one k-point (¼, ¼, ¼) and 0.01 eV of Gaussian smearing. The meta-GGA r²SCAN and the screened hybrid HSE06 each relaxed all the atoms, at a fixed lattice. The learned potential PET-MAD proposed the forms. Each defect is in its lowest held charge, and a group such as OH is whole unless a note says otherwise. A layer's band edges are calculated apart, in the same functional on a k-mesh, and lined up by the potential at its inner atoms. They are the bulk material's, and lack a thin layer's confinement, though a monolayer's are those of the lone sheet. A crystal's have r²SCAN's shift from spin–orbit coupling, which nothing else has, and a glass's lie in the tails of its bands. Against 10 measured activation energies of H₂'s reaction with dangling bonds and of the H's loss, with zero-point terms, HSE06 was 0.35 eV off on average (16% of their size). That missed our marks, but beat predicting no change between like cases. The others' mean misses were: HISS 0.36 eV (17%), r²SCAN 0.39 eV (18%). At the Si and Ge of a channel, its barriers counted from H₂ in the gas were on average 0.33 eV too low (21%), and its energies to free an H atom 0.48 eV too high (18%). Some of the measured barriers count from H₂ dissolved in the oxide, which could move that first error by 0.1 eV (6%) either way. Those are all in Si, SiGe, SiC or SiO₂, and no other material's, passivant's or step's energy was checked. r²SCAN's anharmonic X–H stretches were on average 2.6% from 12 measured ones, some of them on free surfaces. That failed our check, as it did no better between like cases than predicting no change. Against 10 measured levels of dangling bonds at Si and SiC under SiO₂, HSE06 was 0.58 eV off on average (28% of the gap). That failed our check, as it did no better between like cases than predicting no change. On Si its +1/0 levels were on average 0.31 eV too low (28%), and its 0/−1 levels 0.13 eV too high (12%). On SiC those of a C adatom over a second-layer C, which may not be the measured centre, were 2.01 eV too high (62%). Against 46 measured levels of main-group defects in bulk crystals, placed in the middle of such stacks' channels, HSE06 gave a value for 43, and was 0.13 eV off on average (7% of the gap). That missed our marks, but beat predicting no change between like cases. Against 24 measured levels of transition metals placed likewise, HSE06 was 0.18 eV off on average (13% of the gap). That passed our check. Against 7 measured valence offsets of heterojunctions, HSE06 was 0.12 eV off on average (23% of their size). That missed our marks, but beat predicting no change between like cases. HSE06's isotropic hyperfine couplings were a median of 22% from 9 measured ones. That missed our marks, but beat predicting no change between like cases. For Si₀.₇₅Ge₀.₂₅ on Si(001), the HSE06 barrier for holes from Si₀.₇₅Ge₀.₂₅ into Si, as a mean over its interfaces, is 0.04 eV (21%) over the median of 4 laboratories' measurements."], "members": [{"member": "H", "note": "At mid-gap HSE06 has the charge −2 when bare, and −1 with the passivant. Bare: In r²SCAN charge 0 lies 0.53 eV lower, by its relaxation alone, once the defect has moved to a site nearby, which isn't counted here. Bare: In r²SCAN charge −1 lies 0.64 eV lower, by its relaxation alone, once the defect has moved to a site nearby, which isn't counted here.", "HSE06": -0.6, "HISS": -0.99, "r²SCAN": -0.48}, {"member": "2 H", "note": "At mid-gap HSE06 has the charge −2 when bare, and 0 with the passivant. Bare: In r²SCAN charge 0 lies 0.53 eV lower, by its relaxation alone, once the defect has moved to a site nearby, which isn't counted here. Bare: In r²SCAN charge −1 lies 0.64 eV lower, by its relaxation alone, once the defect has moved to a site nearby, which isn't counted here. With the passivant: In charge −2 the atoms ended in different forms in HSE06 and r²SCAN, so part of their difference is one of structure.", "HSE06": -1.34, "HISS": -1.89, "r²SCAN": -1.13}, {"member": "3 H", "note": "At mid-gap HSE06 has the charge −2 when bare, and 0 with the passivant. Bare: In r²SCAN charge 0 lies 0.53 eV lower, by its relaxation alone, once the defect has moved to a site nearby, which isn't counted here. Bare: In r²SCAN charge −1 lies 0.64 eV lower, by its relaxation alone, once the defect has moved to a site nearby, which isn't counted here.", "HSE06": -1.84, "HISS": -2.7, "r²SCAN": -1.65}, {"member": "4 H", "note": "At mid-gap HSE06 has the charge −2 when bare, and 0 with the passivant. Bare: In r²SCAN charge 0 lies 0.53 eV lower, by its relaxation alone, once the defect has moved to a site nearby, which isn't counted here. Bare: In r²SCAN charge −1 lies 0.64 eV lower, by its relaxation alone, once the defect has moved to a site nearby, which isn't counted here.", "HSE06": -2.65, "HISS": -3.6, "r²SCAN": -2.38}], "agreement": {"margin": 0.05, "all methods": {"on_each_member's_sign": {"agree": 4, "disagree": 0}, "on_each_pair's_order": {"agree": 6, "disagree": 0}}, "HISS against HSE06": {"on_each_member's_sign": {"agree": 4, "disagree": 0}, "on_each_pair's_order": {"agree": 6, "disagree": 0}, "mean_difference": -0.688, "mean_absolute_difference_as_percent_of_the_mean_size": 42.8, "mean_absolute_difference_in_changes_between_members_as_percent_of_their_mean_size": 29.9}, "r²SCAN against HSE06": {"on_each_member's_sign": {"agree": 4, "disagree": 0}, "on_each_pair's_order": {"agree": 6, "disagree": 0}, "mean_difference": 0.198, "mean_absolute_difference_as_percent_of_the_mean_size": 12.3, "mean_absolute_difference_in_changes_between_members_as_percent_of_their_mean_size": 7.1}}}, {"quantity": "the level +1/0 with the passivant, in eV over the valence edge of Si₀.₇₅Ge₀.₂₅", "methods_and_checks": ["Plane-wave PAW DFT, with waves that fade out about a cutoff of 510 eV and end at 561, the one k-point (¼, ¼, ¼) and 0.01 eV of Gaussian smearing. The meta-GGA r²SCAN and the screened hybrid HSE06 each relaxed all the atoms, at a fixed lattice. The learned potential PET-MAD proposed the forms. Each defect is in its lowest held charge, and a group such as OH is whole unless a note says otherwise. A layer's band edges are calculated apart, in the same functional on a k-mesh, and lined up by the potential at its inner atoms. They are the bulk material's, and lack a thin layer's confinement, though a monolayer's are those of the lone sheet. A crystal's have r²SCAN's shift from spin–orbit coupling, which nothing else has, and a glass's lie in the tails of its bands. Against 10 measured activation energies of H₂'s reaction with dangling bonds and of the H's loss, with zero-point terms, HSE06 was 0.35 eV off on average (16% of their size). That missed our marks, but beat predicting no change between like cases. The others' mean misses were: HISS 0.36 eV (17%), r²SCAN 0.39 eV (18%). At the Si and Ge of a channel, its barriers counted from H₂ in the gas were on average 0.33 eV too low (21%), and its energies to free an H atom 0.48 eV too high (18%). Some of the measured barriers count from H₂ dissolved in the oxide, which could move that first error by 0.1 eV (6%) either way. Those are all in Si, SiGe, SiC or SiO₂, and no other material's, passivant's or step's energy was checked. r²SCAN's anharmonic X–H stretches were on average 2.6% from 12 measured ones, some of them on free surfaces. That failed our check, as it did no better between like cases than predicting no change. Against 10 measured levels of dangling bonds at Si and SiC under SiO₂, HSE06 was 0.58 eV off on average (28% of the gap). That failed our check, as it did no better between like cases than predicting no change. On Si its +1/0 levels were on average 0.31 eV too low (28%), and its 0/−1 levels 0.13 eV too high (12%). On SiC those of a C adatom over a second-layer C, which may not be the measured centre, were 2.01 eV too high (62%). Against 46 measured levels of main-group defects in bulk crystals, placed in the middle of such stacks' channels, HSE06 gave a value for 43, and was 0.13 eV off on average (7% of the gap). That missed our marks, but beat predicting no change between like cases. Against 24 measured levels of transition metals placed likewise, HSE06 was 0.18 eV off on average (13% of the gap). That passed our check. Against 7 measured valence offsets of heterojunctions, HSE06 was 0.12 eV off on average (23% of their size). That missed our marks, but beat predicting no change between like cases. HSE06's isotropic hyperfine couplings were a median of 22% from 9 measured ones. That missed our marks, but beat predicting no change between like cases. For Si₀.₇₅Ge₀.₂₅ on Si(001), the HSE06 barrier for holes from Si₀.₇₅Ge₀.₂₅ into Si, as a mean over its interfaces, is 0.04 eV (21%) over the median of 4 laboratories' measurements."], "members": [{"member": "H", "note": "Bare: In r²SCAN charge 0 lies 0.53 eV lower, by its relaxation alone, once the defect has moved to a site nearby, which isn't counted here. Bare: In r²SCAN charge −1 lies 0.64 eV lower, by its relaxation alone, once the defect has moved to a site nearby, which isn't counted here.", "HSE06": -0.05, "HISS": 0.01, "TASK": -0.19, "r²SCAN": -0.17}, {"member": "3 H", "note": "Bare: In r²SCAN charge 0 lies 0.53 eV lower, by its relaxation alone, once the defect has moved to a site nearby, which isn't counted here. Bare: In r²SCAN charge −1 lies 0.64 eV lower, by its relaxation alone, once the defect has moved to a site nearby, which isn't counted here.", "HSE06": 0.05, "HISS": 0.11, "TASK": -0.16, "r²SCAN": -0.14}], "agreement": {"margin": 0.05, "HISS against HSE06": {"on_each_member's_sign": {"agree": 0, "disagree": 0, "too_close_to_tell": 2}, "on_each_pair's_order": {"agree": 1, "disagree": 0}, "mean_difference": 0.06, "mean_absolute_difference_as_percent_of_the_mean_size": null, "mean_absolute_difference_in_changes_between_members_as_percent_of_their_mean_size": 0.0}, "TASK against HSE06": {"on_each_member's_sign": {"agree": 0, "disagree": 0, "too_close_to_tell": 2}, "on_each_pair's_order": {"agree": 0, "disagree": 0, "too_close_to_tell": 1}, "mean_difference": -0.175, "mean_absolute_difference_as_percent_of_the_mean_size": null, "mean_absolute_difference_in_changes_between_members_as_percent_of_their_mean_size": 70.0}, "r²SCAN against HSE06": {"on_each_member's_sign": {"agree": 0, "disagree": 0, "too_close_to_tell": 2}, "on_each_pair's_order": {"agree": 0, "disagree": 0, "too_close_to_tell": 1}, "mean_difference": -0.155, "mean_absolute_difference_as_percent_of_the_mean_size": null, "mean_absolute_difference_in_changes_between_members_as_percent_of_their_mean_size": 70.0}}}, {"quantity": "the level 0/−1 with the passivant, in eV over the valence edge of Si₀.₇₅Ge₀.₂₅", "methods_and_checks": ["Plane-wave PAW DFT, with waves that fade out about a cutoff of 510 eV and end at 561, the one k-point (¼, ¼, ¼) and 0.01 eV of Gaussian smearing. The meta-GGA r²SCAN and the screened hybrid HSE06 each relaxed all the atoms, at a fixed lattice. The learned potential PET-MAD proposed the forms. Each defect is in its lowest held charge, and a group such as OH is whole unless a note says otherwise. A layer's band edges are calculated apart, in the same functional on a k-mesh, and lined up by the potential at its inner atoms. They are the bulk material's, and lack a thin layer's confinement, though a monolayer's are those of the lone sheet. A crystal's have r²SCAN's shift from spin–orbit coupling, which nothing else has, and a glass's lie in the tails of its bands. Against 10 measured activation energies of H₂'s reaction with dangling bonds and of the H's loss, with zero-point terms, HSE06 was 0.35 eV off on average (16% of their size). That missed our marks, but beat predicting no change between like cases. The others' mean misses were: HISS 0.36 eV (17%), r²SCAN 0.39 eV (18%). At the Si and Ge of a channel, its barriers counted from H₂ in the gas were on average 0.33 eV too low (21%), and its energies to free an H atom 0.48 eV too high (18%). Some of the measured barriers count from H₂ dissolved in the oxide, which could move that first error by 0.1 eV (6%) either way. Those are all in Si, SiGe, SiC or SiO₂, and no other material's, passivant's or step's energy was checked. r²SCAN's anharmonic X–H stretches were on average 2.6% from 12 measured ones, some of them on free surfaces. That failed our check, as it did no better between like cases than predicting no change. Against 10 measured levels of dangling bonds at Si and SiC under SiO₂, HSE06 was 0.58 eV off on average (28% of the gap). That failed our check, as it did no better between like cases than predicting no change. On Si its +1/0 levels were on average 0.31 eV too low (28%), and its 0/−1 levels 0.13 eV too high (12%). On SiC those of a C adatom over a second-layer C, which may not be the measured centre, were 2.01 eV too high (62%). Against 46 measured levels of main-group defects in bulk crystals, placed in the middle of such stacks' channels, HSE06 gave a value for 43, and was 0.13 eV off on average (7% of the gap). That missed our marks, but beat predicting no change between like cases. Against 24 measured levels of transition metals placed likewise, HSE06 was 0.18 eV off on average (13% of the gap). That passed our check. Against 7 measured valence offsets of heterojunctions, HSE06 was 0.12 eV off on average (23% of their size). That missed our marks, but beat predicting no change between like cases. HSE06's isotropic hyperfine couplings were a median of 22% from 9 measured ones. That missed our marks, but beat predicting no change between like cases. For Si₀.₇₅Ge₀.₂₅ on Si(001), the HSE06 barrier for holes from Si₀.₇₅Ge₀.₂₅ into Si, as a mean over its interfaces, is 0.04 eV (21%) over the median of 4 laboratories' measurements."], "members": [{"member": "H", "note": "Bare: In r²SCAN charge 0 lies 0.53 eV lower, by its relaxation alone, once the defect has moved to a site nearby, which isn't counted here. Bare: In r²SCAN charge −1 lies 0.64 eV lower, by its relaxation alone, once the defect has moved to a site nearby, which isn't counted here.", "HSE06": 0.39, "HISS": 0.73, "TASK": 0.26, "r²SCAN": 0.21}, {"member": "2 H", "note": "Bare: In r²SCAN charge 0 lies 0.53 eV lower, by its relaxation alone, once the defect has moved to a site nearby, which isn't counted here. Bare: In r²SCAN charge −1 lies 0.64 eV lower, by its relaxation alone, once the defect has moved to a site nearby, which isn't counted here. With the passivant: In charge −2 the atoms ended in different forms in HSE06 and r²SCAN, so part of their difference is one of structure.", "HSE06": 0.73, "HISS": 0.9, "TASK": 0.64, "r²SCAN": 0.48}, {"member": "3 H", "note": "Bare: In r²SCAN charge 0 lies 0.53 eV lower, by its relaxation alone, once the defect has moved to a site nearby, which isn't counted here. Bare: In r²SCAN charge −1 lies 0.64 eV lower, by its relaxation alone, once the defect has moved to a site nearby, which isn't counted here.", "HSE06": 0.66, "HISS": 0.95, "TASK": 0.63, "r²SCAN": 0.47}], "agreement": {"margin": 0.05, "HISS against HSE06": {"on_each_member's_sign": {"agree": 3, "disagree": 0}, "on_each_pair's_order": {"agree": 2, "disagree": 0, "too_close_to_tell": 1}, "mean_difference": 0.267, "mean_absolute_difference_as_percent_of_the_mean_size": 44.9, "mean_absolute_difference_in_changes_between_members_as_percent_of_their_mean_size": 50.0}, "TASK against HSE06": {"on_each_member's_sign": {"agree": 3, "disagree": 0}, "on_each_pair's_order": {"agree": 2, "disagree": 0, "too_close_to_tell": 1}, "mean_difference": -0.0833, "mean_absolute_difference_as_percent_of_the_mean_size": 14.0, "mean_absolute_difference_in_changes_between_members_as_percent_of_their_mean_size": 29.4}, "r²SCAN against HSE06": {"on_each_member's_sign": {"agree": 3, "disagree": 0}, "on_each_pair's_order": {"agree": 2, "disagree": 0, "too_close_to_tell": 1}, "mean_difference": -0.207, "mean_absolute_difference_as_percent_of_the_mean_size": 34.8, "mean_absolute_difference_in_changes_between_members_as_percent_of_their_mean_size": 20.6}}}, {"quantity": "the level −1/−2 with the passivant, in eV over the valence edge of Si₀.₇₅Ge₀.₂₅", "methods_and_checks": ["Plane-wave PAW DFT, with waves that fade out about a cutoff of 510 eV and end at 561, the one k-point (¼, ¼, ¼) and 0.01 eV of Gaussian smearing. The meta-GGA r²SCAN and the screened hybrid HSE06 each relaxed all the atoms, at a fixed lattice. The learned potential PET-MAD proposed the forms. Each defect is in its lowest held charge, and a group such as OH is whole unless a note says otherwise. A layer's band edges are calculated apart, in the same functional on a k-mesh, and lined up by the potential at its inner atoms. They are the bulk material's, and lack a thin layer's confinement, though a monolayer's are those of the lone sheet. A crystal's have r²SCAN's shift from spin–orbit coupling, which nothing else has, and a glass's lie in the tails of its bands. Against 10 measured activation energies of H₂'s reaction with dangling bonds and of the H's loss, with zero-point terms, HSE06 was 0.35 eV off on average (16% of their size). That missed our marks, but beat predicting no change between like cases. The others' mean misses were: HISS 0.36 eV (17%), r²SCAN 0.39 eV (18%). At the Si and Ge of a channel, its barriers counted from H₂ in the gas were on average 0.33 eV too low (21%), and its energies to free an H atom 0.48 eV too high (18%). Some of the measured barriers count from H₂ dissolved in the oxide, which could move that first error by 0.1 eV (6%) either way. Those are all in Si, SiGe, SiC or SiO₂, and no other material's, passivant's or step's energy was checked. r²SCAN's anharmonic X–H stretches were on average 2.6% from 12 measured ones, some of them on free surfaces. That failed our check, as it did no better between like cases than predicting no change. Against 10 measured levels of dangling bonds at Si and SiC under SiO₂, HSE06 was 0.58 eV off on average (28% of the gap). That failed our check, as it did no better between like cases than predicting no change. On Si its +1/0 levels were on average 0.31 eV too low (28%), and its 0/−1 levels 0.13 eV too high (12%). On SiC those of a C adatom over a second-layer C, which may not be the measured centre, were 2.01 eV too high (62%). Against 46 measured levels of main-group defects in bulk crystals, placed in the middle of such stacks' channels, HSE06 gave a value for 43, and was 0.13 eV off on average (7% of the gap). That missed our marks, but beat predicting no change between like cases. Against 24 measured levels of transition metals placed likewise, HSE06 was 0.18 eV off on average (13% of the gap). That passed our check. Against 7 measured valence offsets of heterojunctions, HSE06 was 0.12 eV off on average (23% of their size). That missed our marks, but beat predicting no change between like cases. HSE06's isotropic hyperfine couplings were a median of 22% from 9 measured ones. That missed our marks, but beat predicting no change between like cases. For Si₀.₇₅Ge₀.₂₅ on Si(001), the HSE06 barrier for holes from Si₀.₇₅Ge₀.₂₅ into Si, as a mean over its interfaces, is 0.04 eV (21%) over the median of 4 laboratories' measurements."], "members": [{"member": "H", "note": "Bare: In r²SCAN charge 0 lies 0.53 eV lower, by its relaxation alone, once the defect has moved to a site nearby, which isn't counted here. Bare: In r²SCAN charge −1 lies 0.64 eV lower, by its relaxation alone, once the defect has moved to a site nearby, which isn't counted here.", "HSE06": 1.23, "HISS": 1.38, "TASK": 1.17, "r²SCAN": 0.93}, {"member": "2 H", "note": "Bare: In r²SCAN charge 0 lies 0.53 eV lower, by its relaxation alone, once the defect has moved to a site nearby, which isn't counted here. Bare: In r²SCAN charge −1 lies 0.64 eV lower, by its relaxation alone, once the defect has moved to a site nearby, which isn't counted here. With the passivant: In charge −2 the atoms ended in different forms in HSE06 and r²SCAN, so part of their difference is one of structure.", "HSE06": 1.1, "HISS": 1.39, "TASK": 1.07}]}]}